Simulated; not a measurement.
{"material": "NbN on ZnSe(110)", "family": "semiconductors under one contact", "design": {"semiconductor": "ZnSe", "face": "(110)", "contact": "NbN"}, "name": "NbN on ZnSe(110)", "semiconductor": "ZnSe", "semiconductor_face": "(110)", "contact": "NbN", "contact_structure": "rock salt", "contact_space_group": "Fm-3m", "spin": "none, so any magnetic order is left out", "terminating_element": null, "segregated_element": null, "method": "Periodic cells of alternating semiconductor and contact, each with two interfaces and its own orientation of the contact, which takes the strain. The learned potential PET-MAD chose each cell's endings and arrangement. Our DFT code then relaxed all but the semiconductor's middle in r²SCAN (PAW, 480 eV). A barrier joins r²SCAN's Fermi level to the bulk's HSE06 band edges through the electrostatic potential in that middle, with spin–orbit coupling in the valence edge. It and the interface energy are means of the cell's two interfaces. The interface energy is against the bulk semiconductor and a bulk supercell of the strained contact that is free to distort, at the chemical potentials given, which are in the middle of any range that is left free, and against the pure element for any added atoms. That supercell has the area in which the cell was searched, and is at least 8 Å thick. The interface energy with no reservoir has each cell at the potentials that favour it least, of those that the two crystals allow. A relaxation has settled once its forces are under 0.12 eV/Å and the next step promises under 0.03 eV, or once they are under 0.35 eV/Å and two steps have gained under 0.03 eV.", "check_against_measurements": {"summary": "The calculated electron barriers were compared with 84 published values, for cleanly laid metals and a few silicides on 16 semiconductors, and their difference between two semiconductors under one contact was 0.42 eV off (root mean square), or 0.38 eV without two partly finished cases. Diamond, SiC, GaN and ZnO were then set aside, as their barriers had been 0.6 to 1.2 eV off in separate checks of changing the contact, and on the other eleven it was 0.30 eV off, against 0.58 eV for predicting none, with barriers that were 0.16 eV too low on average, and nearly 0.4 eV on ZnS, ZnTe and CdTe. The difference between two contacts on one III–V crystal was worse than predicting none, and so was that between two nitrides or other such compounds on Si or Ge. On Ge, counting a later comparison, six of the seven contacts that were calculated under 0.35 eV measure 0.49 to 0.60. The ordered alloys, InAs, GaSb, AlSb, AlP, BP, BAs, BeTe, CdSe, the polar faces of CdS, compound contacts on any of these but Si and Ge, hole barriers, interface energies and the effect of changing the face are unchecked.", "properties": {"electron barrier": {"bar": "missed, with an error in a change of 0.42 eV, against a bar of 0.40 and 1.50 for predicting no change, once two partly finished cases are counted", "least_change_taken_as_resolved": "0.45 eV"}}, "failed": {"a barrier's change between two contacts on one III–V crystal": "an error in a change of 0.22 eV, against a bar of 0.40 and 0.17 for predicting no change", "a barrier's change between two nitrides or other such compounds on Si or Ge": "an error in a change of 0.36 eV, against a bar of 0.40 and 0.26 for predicting no change"}}, "notes": ["every interface is clean and at 0 K; the search lets the outer 3 to 4 Å of each crystal mix, which for a reactive metal can take up most or all of the contact, as that may be only 11 Å thick", "the search is short and can miss the lowest arrangement, and the barriers have no image lowering or band bending", "the k-mesh is shifted to leave out the zone's centre, so states at a band's very edge aren't sampled; a negative barrier means that the Fermi level lies in the band, and its size is rough", "VASP supplied the band edges' small steps from the k-mesh to the true extrema, and the spin–orbit shift"], "caution": "Some of these results are doubtful; see the notes after them.", "electron_barrier_eV": 1.18, "hole_barrier_eV": 1.11, "hse06_band_gap_eV": 2.29, "interface_energy_J_per_m2": 1.21, "interface_energy_with_no_reservoir_J_per_m2": 1.54, "values_are": "means over the cells", "cells_without_a_result": 0, "barrier_standard_error_eV": 0.16, "barrier_standard_error_is": "from the difference between a cell's two interfaces", "chemical_potentials_against_the_elements_eV": {"Zn": -0.85, "Se": -0.85, "Nb": -1.11, "N": -1.11}, "cells": [{"contact_face": "(100)", "contact_strains_percent": [1.6, -4.2], "area_angstrom2": 113.5, "formula": "N71Nb72Se69Zn65", "electron_barrier_eV": 0.95, "hole_barrier_eV": 1.34, "interface_energy_J_per_m2": 1.24, "rough_electron_barriers_at_the_semiconductors_upper_and_lower_faces_from_the_field_in_its_middle_eV": [1.46, 0.44], "k_mesh": [4, 2, 1], "largest_force_eV_per_angstrom": 0.102, "relaxation_settled": true, "thickest_mixed_layer_angstrom": 0.0, "contact_atoms": 143, "contact_atoms_over_3.6_angstrom_from_the_semiconductors": 112, "structure_from_the_learned_potential": {"lattice_angstrom": [[-8.015, 5.667, 0.0], [-4.007, -11.334, 0.0], [-4.292, -0.866, 42.473]], "species": ["N", "N", "N", "N", "N", "N", "N", "N", "N", "N", "N", "N", "Nb", "Nb", "Nb", "Nb", "Nb", "Nb", "Nb", "Nb", "Nb", "Nb", "Nb", "Nb", "Nb", "Nb", "Nb", "Nb", "Nb", "Nb", "Nb", "N", "Nb", "Nb", "Nb", "Nb", "Nb", "N", "N", "N", "N", "N", "N", "N", "N", "N", "N", "N", "Se", "Se", "Se", "Se", "Se", "Zn", "Zn", "Zn", "Zn", "Se", "Zn", "Zn", "Zn", "Zn", "Se", "Zn", "Se", "Se", "Se", "Se", "Se", "Se", "Se", "Se", "Zn", "Zn", "Zn", "Zn", "Zn", "Zn", "Zn", "Zn", "Zn", "Zn", "Se", "Se", "Se", "Se", "Se", "Se", "Se", "Se", "Se", "Se", "Zn", "Zn", "Zn", "Zn", "Zn", "Se", "Se", "Se", "Se", "Se", "Zn", "Zn", "Zn", "Zn", "Zn", "Se", "Se", "Se", "Se", "Se", "Zn", "Zn", "Zn", "Zn", "Zn", "Se", "Se", "Se", "Se", "Se", "Zn", "Zn", "Zn", "Zn", "Zn", "Se", "Se", "Se", "Se", "Se", "Zn", "Zn", "Zn", "Zn", "Zn", "Se", "Se", "Se", "Se", "Se", "Zn", "Zn", "Zn", "Zn", "Zn", "Se", "Se", "Se", "Se", "Se", "Zn", "Zn", "Zn", "Zn", "Zn", "Se", "Se", "Se", "Se", "Se", "Zn", "Zn", "Zn", "Zn", "Zn", "Zn", "Zn", "Zn", "Zn", "Se", "Zn", "Se", "Se", "Se", "Se", "Zn", "Se", "Se", "Se", "Se", "Nb", "N", "N", "N", "N", "N", "N", "N", "N", "Nb", "Nb", "N", "Nb", "N", "N", "Nb", "Nb", "Nb", "Nb", "Nb", "Nb", "Nb", "Nb", "Nb", "Nb", "Nb", "Nb", "Nb", "Nb", "Nb", "Nb", "Nb", "Nb", "Nb", "N", "Nb", "N", "N", "N", "N", "N", "N", "N", "N", "N", "N", "N", "Nb", "Nb", "Nb", "Nb", "Nb", "Nb", "Nb", "Nb", "Nb", "Nb", "Nb", "Nb", "N", "N", "N", "N", "N", "N", "N", "N", "N", "N", "N", "N", "Nb", "Nb", "Nb", "Nb", "Nb", "Nb", "Nb", "Nb", "Nb", "Nb", "Nb", "Nb", "N", "N", "N", "N", "N", "N", "N", "N", "N", "N", "N", "N"], "cartesian_positions_angstrom": [[-7.397, 3.426, -19.194], [-3.416, -4.132, -19.209], [-9.419, -2.246, -19.19], [-4.267, -6.974, -19.198], [-8.257, 0.584, -19.193], [-7.401, -6.014, -19.191], [-2.267, -1.302, -19.173], [-10.267, -5.08, -19.173], [-5.409, -9.804, -19.185], [-4.226, 2.492, -19.194], [-5.404, -0.36, -19.175], [-6.264, -3.188, -19.188], [-6.234, 1.615, -19.062], [-1.401, -3.264, -19.008], [-5.386, -5.124, -18.974], [-8.277, -4.06, -18.969], [-2.286, -5.956, -18.98], [-3.399, -8.939, -18.962], [-6.288, -7.865, -18.953], [-3.382, 0.541, -18.943], [-9.372, -7.014, -18.944], [-0.272, -0.284, -18.927], [-4.298, -2.198, -18.924], [-7.385, -1.369, -18.942], [-4.353, -6.993, -17.038], [-7.301, -6.026, -17.025], [-7.3, 3.482, -17.033], [-9.302, -2.241, -17.018], [-2.35, -1.304, -17.008], [-8.429, 0.536, -17.008], [-5.334, -0.357, -16.991], [-6.444, 1.502, -16.982], [-10.37, -5.072, -16.928], [-5.378, -9.794, -16.914], [-6.34, -3.256, -16.924], [-4.463, 2.437, -16.942], [-3.208, -4.079, -16.923], [-1.238, -3.15, -16.873], [-5.269, -5.103, -16.81], [-8.339, -4.149, -16.808], [-2.36, -6.068, -16.793], [-3.338, -8.847, -16.795], [-3.367, 0.577, -16.765], [-6.381, -7.91, -16.752], [-0.347, -0.354, -16.698], [-9.318, -6.956, -16.728], [-4.329, -2.249, -16.717], [-7.336, -1.313, -16.73], [-5.637, 1.648, -14.26], [-2.238, -4.187, -14.234], [-10.034, -4.277, -14.074], [-6.206, -4.024, -14.068], [-5.78, -9.883, -14.058], [-4.203, -5.251, -13.566], [-3.839, 0.355, -13.517], [-8.051, -5.384, -13.452], [-11.928, -5.496, -13.414], [-8.056, -1.198, -12.242], [-2.08, -2.922, -12.143], [-5.907, 2.697, -12.081], [-5.933, -8.485, -11.989], [-9.898, -2.68, -11.985], [-4.006, -7.049, -12.006], [-6.191, -2.644, -11.968], [-4.016, -1.425, -11.973], [-7.988, 4.041, -11.944], [-7.962, -7.128, -11.892], [-10.028, -4.24, -10.07], [-2.007, -4.242, -10.062], [-6.014, -4.191, -10.043], [-6.01, 1.374, -10.032], [-1.976, 1.384, -10.033], [-8.043, -0.066, -10.106], [-7.993, 5.61, -9.989], [-4.012, -5.629, -9.972], [-4.002, -0.016, -9.95], [-7.994, -5.62, -9.927], [-6.004, 2.806, -8.024], [-2.002, -2.857, -8.024], [-10.012, -2.838, -8.015], [-5.998, -8.512, -8.009], [-6.032, -2.82, -7.994], [-8.028, -1.403, -8.038], [-4.009, -7.086, -8.017], [-8.01, -7.1, -8.001], [-8.006, 4.225, -7.998], [-4.003, -1.438, -7.987], [-6.011, -4.25, -6.011], [-6.011, 1.417, -6.011], [-2.004, -4.25, -6.011], [-6.011, -9.918, -6.011], [-10.018, -4.25, -6.011], [-4.007, 0.0, -6.011], [-8.014, -5.667, -6.011], [0.0, 0.0, -6.011], [-4.007, -5.667, -6.011], [-8.014, 0.0, -6.011], [-4.007, -1.417, -4.007], [-8.014, -7.084, -4.007], [-8.014, 4.25, -4.007], [-4.007, -7.084, -4.007], [-8.014, -1.417, -4.007], [-6.011, -8.501, -4.007], [-6.011, -2.834, -4.007], [-10.018, -2.834, -4.007], [-2.004, -2.834, -4.007], [-6.011, 2.834, -4.007], [-6.011, -9.918, -2.004], [-6.011, -4.25, -2.004], [-10.018, -4.25, -2.004], [-2.004, -4.25, -2.004], [-6.011, 1.417, -2.004], [-4.007, -5.667, -2.004], [-4.007, 0.0, -2.004], [-8.014, 0.0, -2.004], [-4.007, -11.334, -2.004], [-8.014, -5.667, -2.004], [-4.007, -7.084, 0.0], [-4.007, -1.417, 0.0], [-8.014, -1.417, 0.0], [-8.014, 4.25, 0.0], [-8.014, -7.084, 0.0], [-2.004, -2.834, 0.0], [-6.011, -8.501, 0.0], [-6.011, 2.834, 0.0], [-10.018, -2.834, 0.0], [-6.011, -2.834, 0.0], [-2.004, -4.25, 2.004], [-6.011, -9.918, 2.004], [-6.011, 1.417, 2.004], [-10.018, -4.25, 2.004], [-6.011, -4.25, 2.004], [-4.007, -11.334, 2.004], [-4.007, -5.667, 2.004], [-8.014, -5.667, 2.004], [-8.014, 0.0, 2.004], [-4.007, 0.0, 2.004], [-8.014, 4.25, 4.007], [-4.007, -7.084, 4.007], [-8.014, -7.084, 4.007], [-8.014, -1.417, 4.007], [-4.007, -1.417, 4.007], [-10.018, -2.834, 4.007], [-2.004, -2.834, 4.007], [-6.011, -2.834, 4.007], [-6.011, 2.834, 4.007], [-6.011, -8.501, 4.007], [-10.018, -4.25, 6.011], [-2.004, -4.25, 6.011], [-6.011, -4.25, 6.011], [-6.011, 1.417, 6.011], [-6.011, -9.918, 6.011], [-8.014, 0.0, 6.011], [-4.007, -11.334, 6.011], [-4.007, 0.0, 6.011], [-8.014, -5.667, 6.011], [-4.007, -5.667, 6.011], [-8.004, -7.177, 7.954], [-8.05, 4.19, 7.973], [-3.999, -7.11, 7.983], [-3.996, -1.352, 8.037], [-8.01, -1.388, 8.034], [-5.973, -2.749, 7.933], [-9.996, -2.846, 8.061], [-2.071, -2.902, 8.118], [-5.977, -8.586, 8.123], [-6.041, 2.75, 8.118], [-8.101, -5.357, 9.461], [-4.063, -10.992, 9.512], [-3.809, -5.62, 9.9], [-8.025, 0.224, 9.931], [-5.96, -4.304, 9.868], [-4.072, 0.217, 9.992], [-10.038, -4.219, 10.103], [-2.001, 1.503, 10.218], [-2.004, -4.113, 10.228], [-6.048, 1.605, 10.236], [-6.046, -2.387, 11.324], [-3.834, -7.407, 11.747], [-3.955, -1.436, 11.838], [-8.074, -1.361, 11.924], [-7.586, -5.05, 12.902], [-3.679, -7.791, 14.066], [-8.583, 1.604, 14.221], [-10.608, -4.007, 14.223], [-8.615, -7.846, 14.228], [-5.62, 0.656, 14.239], [-7.614, 4.438, 14.241], [-2.502, -0.238, 14.345], [-5.627, -8.767, 14.39], [-6.498, -2.17, 14.358], [-4.486, -1.181, 14.412], [-8.581, -3.067, 14.405], [-3.59, -3.149, 14.4], [-7.624, -0.35, 14.413], [-4.58, -5.925, 14.436], [-9.698, -1.249, 14.452], [-6.583, 2.562, 14.476], [-9.639, -5.953, 14.489], [-1.599, -2.183, 14.514], [-3.656, 1.594, 14.52], [-6.625, -6.884, 14.534], [-5.622, -4.071, 14.548], [-2.52, -4.962, 14.556], [-4.525, -10.647, 14.54], [-5.567, 0.698, 16.453], [-8.654, 1.543, 16.452], [-4.647, 3.446, 16.455], [-10.666, -4.098, 16.439], [-2.678, -0.345, 16.498], [-6.698, -2.23, 16.488], [-7.604, 4.496, 16.476], [-3.548, -3.024, 16.545], [-7.606, -4.957, 16.501], [-9.541, -1.134, 16.565], [-4.698, -6.033, 16.56], [-8.7, -3.106, 16.66], [-5.542, -8.723, 16.562], [-9.59, -5.966, 16.663], [-3.538, -7.833, 16.66], [-5.554, -4.053, 16.688], [-6.669, 2.558, 16.659], [-6.704, -6.909, 16.698], [-3.552, 1.601, 16.692], [-1.536, -2.176, 16.698], [-2.692, -4.998, 16.712], [-0.672, 0.666, 16.71], [-7.524, -0.27, 16.703], [-4.697, -1.226, 16.735], [-9.679, -5.995, 18.998], [-6.564, -6.819, 18.993], [-3.702, -7.914, 18.963], [-6.566, 2.611, 19.002], [-3.692, 1.547, 19.003], [-4.561, -10.61, 19.001], [-7.691, -0.336, 18.983], [-4.579, -1.158, 19.01], [-1.65, -2.222, 19.009], [-8.576, -3.059, 19.005], [-5.692, -4.121, 18.998], [-2.53, -4.921, 18.997], [-9.731, -1.241, 18.801], [-6.561, -2.17, 18.762], [-3.693, -3.112, 18.787], [-10.561, -4.058, 18.729], [-7.706, -5.003, 18.717], [-4.52, -5.929, 18.798], [-7.679, 4.446, 18.729], [-8.563, -7.832, 18.736], [-5.732, -8.798, 18.79], [-8.536, 1.623, 18.741], [-5.705, 0.666, 18.75], [-2.549, -0.279, 18.77], [-8.681, -7.899, 20.975], [-5.572, -8.723, 20.988], [-10.672, -4.108, 20.969], [-5.572, 0.719, 20.988], [-2.666, -0.338, 20.992], [-7.578, 4.499, 20.969], [-6.672, -2.22, 20.983], [-3.558, -3.035, 20.99], [-8.672, 1.555, 20.989], [-7.588, -4.944, 20.977], [-4.687, -6.025, 20.989], [-9.56, -1.16, 20.991], [-8.69, -3.107, 21.242], [-5.55, -4.059, 21.208], [-2.704, -5.009, 21.182], [-9.567, -5.953, 21.222], [-6.707, -6.897, 21.216], [-3.544, -7.838, 21.217], [-6.69, 2.556, 21.227], [-3.552, 1.603, 21.227], [-4.682, -10.667, 21.227], [-7.551, -0.281, 21.228], [-4.687, -1.221, 21.259], [-1.54, -2.166, 21.242]]}, "structure_relaxed_in_r2scan": {"lattice_angstrom": [[-8.015, 5.667, 0.0], [-4.007, -11.334, 0.0], [-4.242, -0.872, 42.512]], "species": ["N", "N", "N", "N", "N", "N", "N", "N", "N", "N", "N", "N", "Nb", "Nb", "Nb", "Nb", "Nb", "Nb", "Nb", "Nb", "Nb", "Nb", "Nb", "Nb", "Nb", "Nb", "Nb", "Nb", "Nb", "Nb", "Nb", "N", "Nb", "Nb", "Nb", "Nb", "Nb", "N", "N", "N", "N", "N", "N", "N", "N", "N", "N", "N", "Se", "Se", "Se", "Se", "Se", "Zn", "Zn", "Zn", "Zn", "Se", "Zn", "Zn", "Zn", "Zn", "Se", "Zn", "Se", "Se", "Se", "Se", "Se", "Se", "Se", "Se", "Zn", "Zn", "Zn", "Zn", "Zn", "Zn", "Zn", "Zn", "Zn", "Zn", "Se", "Se", "Se", "Se", "Se", "Se", "Se", "Se", "Se", "Se", "Zn", "Zn", "Zn", "Zn", "Zn", "Se", "Se", "Se", "Se", "Se", "Zn", "Zn", "Zn", "Zn", "Zn", "Se", "Se", "Se", "Se", "Se", "Zn", "Zn", "Zn", "Zn", "Zn", "Se", "Se", "Se", "Se", "Se", "Zn", "Zn", "Zn", "Zn", "Zn", "Se", "Se", "Se", "Se", "Se", "Zn", "Zn", "Zn", "Zn", "Zn", "Se", "Se", "Se", "Se", "Se", "Zn", "Zn", "Zn", "Zn", "Zn", "Se", "Se", "Se", "Se", "Se", "Zn", "Zn", "Zn", "Zn", "Zn", "Se", "Se", "Se", "Se", "Se", "Zn", "Zn", "Zn", "Zn", "Zn", "Zn", "Zn", "Zn", "Zn", "Se", "Zn", "Se", "Se", "Se", "Se", "Zn", "Se", "Se", "Se", "Se", "Nb", "N", "N", "N", "N", "N", "N", "N", "N", "Nb", "Nb", "N", "Nb", "N", "N", "Nb", "Nb", "Nb", "Nb", "Nb", "Nb", "Nb", "Nb", "Nb", "Nb", "Nb", "Nb", "Nb", "Nb", "Nb", "Nb", "Nb", "Nb", "Nb", "N", "Nb", "N", "N", "N", "N", "N", "N", "N", "N", "N", "N", "N", "Nb", "Nb", "Nb", "Nb", "Nb", "Nb", "Nb", "Nb", "Nb", "Nb", "Nb", "Nb", "N", "N", "N", "N", "N", "N", "N", "N", "N", "N", "N", "N", "Nb", "Nb", "Nb", "Nb", "Nb", "Nb", "Nb", "Nb", "Nb", "Nb", "Nb", "Nb", "N", "N", "N", "N", "N", "N", "N", "N", "N", "N", "N", "N"], "cartesian_positions_angstrom": [[-7.508, 3.46, -19.176], [-3.494, -4.084, -19.114], [-9.522, -2.155, -19.17], [-4.353, -6.873, -19.056], [-8.24, 0.662, -19.17], [-7.458, -5.956, -19.08], [-2.371, -1.221, -19.012], [-10.294, -5.011, -19.154], [-5.412, -9.756, -19.088], [-4.303, 2.616, -19.083], [-5.415, -0.291, -19.058], [-6.369, -3.067, -19.141], [-6.281, 1.705, -19.144], [-1.464, -3.245, -18.994], [-5.468, -4.963, -18.886], [-8.347, -3.961, -18.974], [-2.297, -5.838, -19.02], [-3.421, -8.888, -18.947], [-6.339, -7.845, -18.834], [-3.406, 0.714, -18.835], [-9.469, -6.948, -18.955], [-0.274, -0.248, -18.867], [-4.401, -2.192, -18.816], [-7.482, -1.294, -18.944], [-4.512, -6.944, -16.96], [-7.408, -6.003, -16.967], [-7.318, 3.588, -17.04], [-9.317, -2.18, -17.012], [-2.423, -1.281, -16.916], [-8.529, 0.648, -17.015], [-5.307, -0.29, -16.918], [-6.418, 1.588, -17.069], [-10.43, -4.873, -16.912], [-5.536, -9.731, -16.807], [-6.326, -3.22, -16.846], [-4.375, 2.516, -16.854], [-3.268, -3.96, -16.83], [-1.265, -3.062, -16.805], [-5.319, -5.049, -16.673], [-8.341, -4.09, -16.777], [-2.471, -5.981, -16.868], [-3.448, -8.726, -16.748], [-3.4, 0.603, -16.56], [-6.45, -7.836, -16.505], [-0.412, -0.259, -16.631], [-9.396, -6.866, -16.731], [-4.409, -2.176, -16.51], [-7.344, -1.198, -16.772], [-5.633, 1.657, -14.287], [-2.182, -4.262, -14.221], [-10.038, -4.246, -14.082], [-6.193, -3.999, -14.022], [-5.789, -9.895, -13.981], [-4.194, -5.234, -13.566], [-3.864, 0.363, -13.5], [-8.052, -5.345, -13.446], [-11.91, -5.5, -13.419], [-8.068, -1.194, -12.22], [-2.076, -2.951, -12.177], [-5.912, 2.68, -12.102], [-5.954, -8.469, -11.97], [-9.924, -2.668, -12.004], [-4.021, -7.038, -11.995], [-6.2, -2.635, -11.945], [-4.015, -1.443, -11.977], [-7.987, 4.029, -11.95], [-7.985, -7.117, -11.904], [-10.036, -4.232, -10.076], [-2.015, -4.236, -10.055], [-6.028, -4.194, -10.028], [-6.006, 1.367, -10.036], [-1.979, 1.381, -10.02], [-8.053, -0.057, -10.099], [-7.994, 5.606, -9.998], [-4.019, -5.618, -9.963], [-4.0, -0.026, -9.96], [-8.01, -5.622, -9.929], [-6.007, 2.799, -8.032], [-2.002, -2.856, -8.024], [-10.016, -2.841, -8.018], [-6.002, -8.513, -8.009], [-6.034, -2.817, -7.991], [-8.031, -1.403, -8.036], [-4.012, -7.086, -8.017], [-8.016, -7.101, -8.002], [-8.005, 4.227, -8.003], [-4.003, -1.437, -7.989], [-6.011, -4.25, -6.011], [-6.011, 1.417, -6.011], [-2.004, -4.25, -6.011], [-6.011, -9.918, -6.011], [-10.018, -4.25, -6.011], [-4.007, 0.0, -6.011], [-8.014, -5.667, -6.011], [0.0, 0.0, -6.011], [-4.007, -5.667, -6.011], [-8.014, 0.0, -6.011], [-4.007, -1.417, -4.007], [-8.014, -7.084, -4.007], [-8.014, 4.25, -4.007], [-4.007, -7.084, -4.007], [-8.014, -1.417, -4.007], [-6.011, -8.501, -4.007], [-6.011, -2.834, -4.007], [-10.018, -2.834, -4.007], [-2.004, -2.834, -4.007], [-6.011, 2.834, -4.007], [-6.011, -9.918, -2.004], [-6.011, -4.25, -2.004], [-10.018, -4.25, -2.004], [-2.004, -4.25, -2.004], [-6.011, 1.417, -2.004], [-4.007, -5.667, -2.004], [-4.007, 0.0, -2.004], [-8.014, 0.0, -2.004], [-4.007, -11.334, -2.004], [-8.014, -5.667, -2.004], [-4.007, -7.084, 0.0], [-4.007, -1.417, 0.0], [-8.014, -1.417, 0.0], [-8.014, 4.25, 0.0], [-8.014, -7.084, 0.0], [-2.004, -2.834, 0.0], [-6.011, -8.501, 0.0], [-6.011, 2.834, 0.0], [-10.018, -2.834, 0.0], [-6.011, -2.834, 0.0], [-2.004, -4.25, 2.004], [-6.011, -9.918, 2.004], [-6.011, 1.417, 2.004], [-10.018, -4.25, 2.004], [-6.011, -4.25, 2.004], [-4.007, -11.334, 2.004], [-4.007, -5.667, 2.004], [-8.014, -5.667, 2.004], [-8.014, 0.0, 2.004], [-4.007, 0.0, 2.004], [-8.014, 4.25, 4.007], [-4.007, -7.084, 4.007], [-8.014, -7.084, 4.007], [-8.014, -1.417, 4.007], [-4.007, -1.417, 4.007], [-10.018, -2.834, 4.007], [-2.004, -2.834, 4.007], [-6.011, -2.834, 4.007], [-6.011, 2.834, 4.007], [-6.011, -8.501, 4.007], [-10.018, -4.25, 6.011], [-2.004, -4.25, 6.011], [-6.011, -4.25, 6.011], [-6.011, 1.417, 6.011], [-6.011, -9.918, 6.011], [-8.014, 0.0, 6.011], [-4.007, -11.334, 6.011], [-4.007, 0.0, 6.011], [-8.014, -5.667, 6.011], [-4.007, -5.667, 6.011], [-8.007, -7.169, 7.957], [-8.03, 4.195, 7.97], [-3.998, -7.122, 7.972], [-3.993, -1.356, 8.034], [-8.005, -1.386, 8.035], [-5.973, -2.748, 7.94], [-9.983, -2.846, 8.073], [-2.059, -2.881, 8.098], [-5.99, -8.585, 8.121], [-6.029, 2.738, 8.121], [-8.094, -5.354, 9.478], [-4.044, -10.985, 9.509], [-3.823, -5.561, 9.82], [-7.998, 0.21, 9.961], [-5.97, -4.283, 9.89], [-4.049, 0.156, 10.043], [-10.032, -4.206, 10.126], [-1.999, 1.491, 10.195], [-1.98, -4.121, 10.171], [-6.01, 1.58, 10.217], [-6.061, -2.358, 11.369], [-3.844, -7.324, 11.737], [-3.936, -1.503, 11.896], [-8.085, -1.316, 11.976], [-7.592, -5.001, 12.986], [-3.673, -7.664, 14.022], [-8.557, 1.694, 14.412], [-10.715, -3.877, 14.475], [-8.647, -7.787, 14.247], [-5.656, 0.731, 14.195], [-7.581, 4.523, 14.276], [-2.543, -0.104, 14.342], [-5.545, -8.65, 14.624], [-6.467, -2.14, 14.362], [-4.452, -1.067, 14.465], [-8.608, -3.004, 14.536], [-3.625, -3.06, 14.655], [-7.523, -0.352, 14.452], [-4.564, -5.902, 14.693], [-9.694, -1.181, 14.573], [-6.595, 2.616, 14.566], [-9.625, -5.906, 14.586], [-1.57, -2.013, 14.665], [-3.724, 1.667, 14.601], [-6.673, -6.846, 14.648], [-5.695, -4.018, 14.641], [-2.456, -4.886, 14.75], [-4.616, -10.61, 14.683], [-5.597, 0.693, 16.498], [-8.689, 1.596, 16.626], [-4.612, 3.629, 16.534], [-10.627, -4.012, 16.613], [-2.689, -0.273, 16.604], [-6.712, -2.086, 16.533], [-7.598, 4.616, 16.587], [-3.527, -2.921, 16.752], [-7.669, -4.91, 16.58], [-9.6, -1.012, 16.692], [-4.711, -5.965, 16.831], [-8.68, -3.011, 16.786], [-5.508, -8.583, 16.795], [-9.604, -5.872, 16.796], [-3.509, -7.745, 16.754], [-5.612, -3.962, 16.751], [-6.639, 2.626, 16.66], [-6.712, -6.803, 16.826], [-3.602, 1.708, 16.721], [-1.493, -2.092, 16.826], [-2.751, -4.895, 16.881], [-0.703, 0.771, 16.8], [-7.579, -0.185, 16.802], [-4.703, -1.182, 16.816], [-9.665, -5.872, 19.131], [-6.588, -6.702, 19.097], [-3.7, -7.866, 18.982], [-6.53, 2.673, 19.133], [-3.758, 1.628, 19.084], [-4.524, -10.511, 19.072], [-7.67, -0.192, 19.14], [-4.6, -1.046, 19.097], [-1.693, -2.159, 19.075], [-8.546, -2.999, 19.151], [-5.739, -4.066, 19.041], [-2.496, -4.83, 19.09], [-9.672, -1.166, 18.932], [-6.584, -2.063, 18.876], [-3.75, -3.038, 18.964], [-10.507, -3.947, 18.867], [-7.731, -4.925, 18.815], [-4.488, -5.855, 19.009], [-7.648, 4.511, 18.882], [-8.582, -7.719, 18.827], [-5.775, -8.717, 18.97], [-8.517, 1.743, 18.897], [-5.726, 0.744, 18.798], [-2.552, -0.17, 18.893], [-8.747, -7.791, 21.063], [-5.569, -8.62, 21.119], [-10.708, -4.058, 21.067], [-5.598, 0.731, 21.081], [-2.723, -0.292, 21.089], [-7.543, 4.558, 21.11], [-6.74, -2.098, 21.092], [-3.542, -2.921, 21.12], [-8.673, 1.633, 21.128], [-7.62, -4.901, 21.081], [-4.744, -5.957, 21.126], [-9.522, -1.125, 21.118], [-8.694, -3.071, 21.396], [-5.597, -3.952, 21.252], [-2.719, -4.948, 21.19], [-9.576, -5.854, 21.375], [-6.773, -6.848, 21.279], [-3.536, -7.752, 21.263], [-6.672, 2.589, 21.372], [-3.598, 1.699, 21.28], [-4.72, -10.612, 21.259], [-7.571, -0.176, 21.419], [-4.737, -1.18, 21.352], [-1.511, -2.07, 21.288]]}}, {"contact_face": "(111)", "contact_strains_percent": [4.9, -3.6], "area_angstrom2": 68.1, "formula": "N40Nb40Se39Zn35", "electron_barrier_eV": 1.58, "hole_barrier_eV": 0.71, "interface_energy_J_per_m2": 1.16, "rough_electron_barriers_at_the_semiconductors_upper_and_lower_faces_from_the_field_in_its_middle_eV": [1.72, 1.45], "k_mesh": [6, 2, 1], "largest_force_eV_per_angstrom": 0.124, "relaxation_settled": true, "thickest_mixed_layer_angstrom": 0.0, "contact_atoms": 80, "contact_atoms_over_3.6_angstrom_from_the_semiconductors": 60, "structure_from_the_learned_potential": {"lattice_angstrom": [[0.0, 5.667, 0.0], [-12.022, 0.0, 0.0], [-3.365, 0.369, 40.176]], "species": ["Nb", "Nb", "Nb", "Nb", "Nb", "Nb", "Nb", "Nb", "N", "N", "N", "N", "N", "N", "N", "N", "Nb", "Nb", "Nb", "Nb", "Se", "Se", "Zn", "Se", "Se", "Se", "Se", "Zn", "Zn", "Zn", "Zn", "Zn", "Zn", "Se", "Se", "Se", "Se", "Se", "Se", "Zn", "Zn", "Zn", "Se", "Se", "Se", "Zn", "Zn", "Zn", "Se", "Se", "Se", "Zn", "Zn", "Zn", "Se", "Se", "Se", "Zn", "Zn", "Zn", "Se", "Se", "Se", "Zn", "Zn", "Zn", "Se", "Se", "Se", "Zn", "Zn", "Zn", "Se", "Se", "Se", "Zn", "Zn", "Zn", "Se", "Se", "Se", "Zn", "Zn", "Zn", "Zn", "Se", "Zn", "Zn", "Se", "Se", "Se", "Zn", "Se", "Se", "Nb", "Nb", "Nb", "Nb", "N", "N", "N", "N", "N", "N", "N", "N", "Nb", "Nb", "Nb", "Nb", "Nb", "Nb", "Nb", "Nb", "N", "N", "N", "N", "N", "N", "N", "N", "Nb", "Nb", "Nb", "Nb", "Nb", "Nb", "Nb", "Nb", "N", "N", "N", "N", "N", "N", "N", "N", "Nb", "Nb", "Nb", "Nb", "Nb", "Nb", "Nb", "Nb", "N", "N", "N", "N", "N", "N", "N", "N"], "cartesian_positions_angstrom": [[-1.79, 4.388, -16.383], [-10.748, 4.404, -16.319], [-4.95, 4.361, -16.257], [-6.343, 1.579, -16.107], [-9.328, 1.659, -16.157], [-7.807, 4.171, -16.16], [-0.385, 1.302, -16.114], [-3.252, 1.299, -16.1], [-9.348, 5.38, -15.098], [-1.776, 2.475, -15.074], [-10.902, 2.534, -15.114], [-3.314, 5.249, -15.038], [-0.287, 5.26, -15.031], [-4.787, 2.452, -14.965], [-6.349, 5.345, -14.93], [-7.867, 2.404, -14.723], [-3.299, 3.529, -14.056], [-0.257, 3.549, -14.026], [-7.96, 0.415, -13.967], [-6.341, 3.541, -13.824], [-8.035, 4.451, -12.046], [-4.414, 4.163, -11.931], [-1.871, 3.026, -11.77], [-11.696, 4.163, -11.729], [-6.071, 1.538, -10.167], [-9.948, 1.511, -10.14], [-2.024, 1.371, -10.021], [-4.178, 5.82, -9.865], [-7.995, 5.803, -9.824], [-11.875, 5.835, -9.829], [-10.002, 2.775, -8.087], [-6.024, 2.782, -8.082], [-2.004, 2.845, -8.015], [-4.019, 4.243, -8.014], [-8.009, 4.227, -7.985], [-12.014, 4.236, -7.988], [-2.004, 1.417, -6.011], [-10.018, 1.417, -6.011], [-6.011, 1.417, -6.011], [0.0, 0.0, -6.011], [-8.014, 0.0, -6.011], [-4.007, 0.0, -6.011], [0.0, 4.25, -4.007], [-8.014, 4.25, -4.007], [-4.007, 4.25, -4.007], [-10.018, 2.834, -4.007], [-6.011, 2.834, -4.007], [-2.004, 2.834, -4.007], [-10.018, 1.417, -2.004], [-6.011, 1.417, -2.004], [-2.004, 1.417, -2.004], [-8.014, 0.0, -2.004], [-4.007, 0.0, -2.004], [0.0, 0.0, -2.004], [-8.014, 4.25, 0.0], [-4.007, 4.25, 0.0], [0.0, 4.25, 0.0], [-6.011, 2.834, 0.0], [-2.004, 2.834, 0.0], [-10.018, 2.834, 0.0], [-6.011, 1.417, 2.004], [-2.004, 1.417, 2.004], [-10.018, 1.417, 2.004], [-4.007, 0.0, 2.004], [0.0, 0.0, 2.004], [-8.014, 0.0, 2.004], [-4.007, 4.25, 4.007], [0.0, 4.25, 4.007], [-8.014, 4.25, 4.007], [-2.004, 2.834, 4.007], [-10.018, 2.834, 4.007], [-6.011, 2.834, 4.007], [-2.004, 1.417, 6.011], [-10.018, 1.417, 6.011], [-6.011, 1.417, 6.011], [0.0, 0.0, 6.011], [-8.014, 0.0, 6.011], [-4.007, 0.0, 6.011], [-7.976, 4.218, 7.95], [-0.054, 4.218, 8.01], [-3.987, 4.275, 8.063], [-10.028, 2.928, 7.934], [-5.962, 2.806, 8.048], [-2.042, 2.723, 8.158], [-7.862, 5.768, 9.788], [-9.988, 1.332, 9.757], [-0.092, 5.751, 9.891], [-4.065, 0.242, 9.931], [-6.052, 1.603, 10.124], [-1.992, 1.488, 10.287], [-8.184, 4.45, 12.004], [-9.664, 2.142, 11.972], [-4.711, 4.563, 12.1], [-11.67, 4.444, 12.191], [-9.744, 5.529, 13.874], [-6.623, 5.23, 13.893], [-11.276, 2.814, 14.058], [-3.609, 5.368, 14.167], [-8.103, 0.78, 14.886], [-11.253, 0.864, 14.958], [-6.67, 3.598, 14.999], [-5.127, 0.748, 15.01], [-9.736, 3.59, 15.009], [-3.601, 3.623, 15.09], [-2.17, 0.716, 15.163], [-0.695, 3.528, 15.225], [-6.651, 1.852, 16.043], [-3.653, 1.946, 16.191], [-8.287, 4.594, 16.141], [-11.188, 4.752, 16.212], [-9.592, 1.612, 16.277], [-0.686, 1.619, 16.283], [-2.076, 4.5, 16.369], [-5.154, 4.506, 16.365], [-0.635, 5.493, 17.716], [-11.129, 2.759, 17.483], [-3.635, 5.604, 17.518], [-2.167, 2.604, 17.67], [-6.705, 5.514, 17.559], [-5.229, 2.58, 17.567], [-9.681, 5.401, 17.599], [-8.138, 2.782, 17.504], [-3.766, 3.738, 18.733], [-2.258, 0.743, 18.987], [-6.64, 3.634, 18.919], [-5.1, 0.718, 18.856], [-9.71, 3.536, 18.942], [-8.242, 0.929, 18.716], [-0.539, 3.564, 18.958], [-11.056, 0.94, 18.744], [-2.176, 4.489, 20.079], [-0.61, 1.656, 20.028], [-5.152, 4.707, 20.175], [-3.742, 1.936, 20.096], [-8.187, 4.734, 20.0], [-6.686, 1.661, 20.085], [-11.158, 4.742, 20.16], [-9.632, 1.67, 20.241], [-5.301, 2.89, 21.308], [-3.555, 5.686, 21.352], [-8.102, 2.867, 21.277], [-6.75, 5.491, 21.456], [-11.218, 2.746, 21.26], [-9.591, 5.497, 21.5], [-2.091, 2.68, 21.327], [-0.776, 5.649, 21.388], [-3.631, 3.737, 22.544], [-2.164, 1.039, 22.739], [-6.741, 3.677, 22.752], [-5.185, 0.976, 22.555], [-9.71, 3.581, 22.627], [-8.167, 1.007, 22.702], [-0.633, 3.757, 22.577], [-11.179, 0.877, 22.674]]}, "structure_relaxed_in_r2scan": {"lattice_angstrom": [[0.0, 5.667, 0.0], [-12.022, 0.0, 0.0], [-3.377, -0.073, 40.185]], "species": ["Nb", "Nb", "Nb", "Nb", "Nb", "Nb", "Nb", "Nb", "N", "N", "N", "N", "N", "N", "N", "N", "Nb", "Nb", "Nb", "Nb", "Se", "Se", "Zn", "Se", "Se", "Se", "Se", "Zn", "Zn", "Zn", "Zn", "Zn", "Zn", "Se", "Se", "Se", "Se", "Se", "Se", "Zn", "Zn", "Zn", "Se", "Se", "Se", "Zn", "Zn", "Zn", "Se", "Se", "Se", "Zn", "Zn", "Zn", "Se", "Se", "Se", "Zn", "Zn", "Zn", "Se", "Se", "Se", "Zn", "Zn", "Zn", "Se", "Se", "Se", "Zn", "Zn", "Zn", "Se", "Se", "Se", "Zn", "Zn", "Zn", "Se", "Se", "Se", "Zn", "Zn", "Zn", "Zn", "Se", "Zn", "Zn", "Se", "Se", "Se", "Zn", "Se", "Se", "Nb", "Nb", "Nb", "Nb", "N", "N", "N", "N", "N", "N", "N", "N", "Nb", "Nb", "Nb", "Nb", "Nb", "Nb", "Nb", "Nb", "N", "N", "N", "N", "N", "N", "N", "N", "Nb", "Nb", "Nb", "Nb", "Nb", "Nb", "Nb", "Nb", "N", "N", "N", "N", "N", "N", "N", "N", "Nb", "Nb", "Nb", "Nb", "Nb", "Nb", "Nb", "Nb", "N", "N", "N", "N", "N", "N", "N", "N"], "cartesian_positions_angstrom": [[-1.803, 4.671, -16.386], [-10.634, 4.752, -16.243], [-4.754, 4.645, -16.346], [-6.277, 1.553, -16.0], [-9.419, 1.875, -16.05], [-7.756, 4.623, -16.147], [-0.349, 1.537, -16.083], [-3.293, 1.549, -16.066], [-9.328, 5.628, -14.978], [-1.778, 2.752, -15.153], [-10.888, 2.805, -15.085], [-3.256, 5.594, -14.959], [-0.282, 5.55, -15.006], [-4.793, 2.79, -15.045], [-6.168, 5.558, -14.813], [-7.756, 2.644, -14.884], [-3.262, 3.84, -14.097], [-0.266, 3.842, -14.034], [-7.925, 0.638, -13.864], [-6.317, 3.809, -13.838], [-8.034, 4.495, -12.065], [-4.396, 4.108, -11.863], [-1.935, 3.171, -11.7], [-11.69, 4.151, -11.695], [-6.077, 1.52, -10.161], [-9.95, 1.51, -10.137], [-2.025, 1.407, -10.046], [-4.167, 5.819, -9.865], [-8.004, 5.781, -9.814], [-11.892, 5.853, -9.808], [-9.999, 2.779, -8.073], [-6.022, 2.778, -8.075], [-2.009, 2.85, -7.999], [-4.019, 4.249, -8.014], [-8.008, 4.217, -7.979], [-12.016, 4.24, -7.986], [-2.004, 1.417, -6.011], [-10.018, 1.417, -6.011], [-6.011, 1.417, -6.011], [0.0, 0.0, -6.011], [-8.014, 0.0, -6.011], [-4.007, 0.0, -6.011], [0.0, 4.25, -4.007], [-8.014, 4.25, -4.007], [-4.007, 4.25, -4.007], [-10.018, 2.834, -4.007], [-6.011, 2.834, -4.007], [-2.004, 2.834, -4.007], [-10.018, 1.417, -2.004], [-6.011, 1.417, -2.004], [-2.004, 1.417, -2.004], [-8.014, 0.0, -2.004], [-4.007, 0.0, -2.004], [0.0, 0.0, -2.004], [-8.014, 4.25, 0.0], [-4.007, 4.25, 0.0], [0.0, 4.25, 0.0], [-6.011, 2.834, 0.0], [-2.004, 2.834, 0.0], [-10.018, 2.834, 0.0], [-6.011, 1.417, 2.004], [-2.004, 1.417, 2.004], [-10.018, 1.417, 2.004], [-4.007, 0.0, 2.004], [0.0, 0.0, 2.004], [-8.014, 0.0, 2.004], [-4.007, 4.25, 4.007], [0.0, 4.25, 4.007], [-8.014, 4.25, 4.007], [-2.004, 2.834, 4.007], [-10.018, 2.834, 4.007], [-6.011, 2.834, 4.007], [-2.004, 1.417, 6.011], [-10.018, 1.417, 6.011], [-6.011, 1.417, 6.011], [0.0, 0.0, 6.011], [-8.014, 0.0, 6.011], [-4.007, 0.0, 6.011], [-7.98, 4.223, 7.959], [-0.054, 4.216, 8.012], [-3.996, 4.268, 8.054], [-10.024, 2.925, 7.935], [-5.973, 2.804, 8.043], [-2.046, 2.73, 8.135], [-7.872, 5.771, 9.796], [-9.999, 1.341, 9.782], [-0.107, 5.764, 9.87], [-4.079, 0.244, 9.893], [-6.059, 1.611, 10.13], [-2.017, 1.482, 10.245], [-8.13, 4.469, 12.041], [-9.589, 2.056, 12.003], [-4.658, 4.64, 12.107], [-11.597, 4.422, 12.256], [-9.691, 5.533, 13.888], [-6.65, 5.31, 13.976], [-11.181, 2.772, 14.112], [-3.574, 5.358, 14.18], [-8.079, 0.797, 15.009], [-11.16, 0.829, 15.061], [-6.616, 3.641, 15.026], [-5.098, 0.721, 15.073], [-9.695, 3.564, 15.065], [-3.546, 3.618, 15.118], [-2.093, 0.66, 15.108], [-0.624, 3.506, 15.267], [-6.603, 1.954, 16.048], [-3.559, 1.95, 16.12], [-8.284, 4.575, 16.167], [-11.162, 4.734, 16.248], [-9.498, 1.61, 16.37], [-0.74, 1.555, 16.295], [-1.942, 4.501, 16.373], [-5.111, 4.523, 16.411], [-0.582, 5.511, 17.759], [-11.047, 2.686, 17.527], [-3.555, 5.491, 17.562], [-2.158, 2.596, 17.688], [-6.692, 5.484, 17.596], [-5.139, 2.496, 17.5], [-9.675, 5.421, 17.666], [-8.027, 2.754, 17.557], [-3.813, 3.617, 18.802], [-2.254, 0.672, 19.025], [-6.48, 3.632, 18.837], [-5.09, 0.59, 18.898], [-9.591, 3.52, 19.003], [-8.205, 0.917, 18.754], [-0.478, 3.382, 18.957], [-11.14, 0.942, 18.872], [-2.139, 4.467, 19.964], [-0.695, 1.583, 20.25], [-5.13, 4.701, 20.255], [-3.67, 1.809, 20.191], [-8.044, 4.653, 20.016], [-6.636, 1.72, 20.114], [-11.128, 4.643, 20.156], [-9.63, 1.559, 20.244], [-5.184, 2.863, 21.284], [-3.477, 5.498, 21.436], [-8.245, 2.803, 21.313], [-6.751, 5.469, 21.521], [-11.146, 2.69, 21.261], [-9.518, 5.342, 21.496], [-2.088, 2.901, 21.388], [-0.757, 5.424, 21.45], [-3.589, 3.622, 22.658], [-2.148, 0.96, 22.708], [-6.704, 3.5, 22.619], [-5.16, 0.907, 22.599], [-9.725, 3.494, 22.734], [-8.167, 0.936, 22.676], [-0.542, 3.515, 22.726], [-11.146, 0.736, 22.755]]}}, {"contact_face": "(100)", "contact_strains_percent": [4.9, -1.1], "area_angstrom2": 90.8, "formula": "N53Nb53Se52Zn48", "electron_barrier_eV": 1.3, "hole_barrier_eV": 0.99, "interface_energy_J_per_m2": 1.25, "rough_electron_barriers_at_the_semiconductors_upper_and_lower_faces_from_the_field_in_its_middle_eV": [1.66, 0.93], "k_mesh": [4, 4, 1], "largest_force_eV_per_angstrom": 0.222, "relaxation_settled": false, "thickest_mixed_layer_angstrom": 0.0, "contact_atoms": 106, "contact_atoms_over_3.6_angstrom_from_the_semiconductors": 75, "structure_from_the_learned_potential": {"lattice_angstrom": [[8.015, 5.667, 0.0], [-8.015, 5.667, 0.0], [4.241, -2.662, 39.951]], "species": ["N", "N", "N", "N", "N", "N", "N", "N", "Nb", "Nb", "Nb", "N", "Nb", "Nb", "Nb", "Nb", "Nb", "Nb", "Nb", "Nb", "Nb", "Nb", "Nb", "N", "Nb", "Nb", "Nb", "N", "N", "N", "N", "N", "N", "N", "Se", "Se", "Se", "Se", "Zn", "Zn", "Se", "Se", "Se", "Se", "Zn", "Zn", "Zn", "Zn", "Zn", "Zn", "Zn", "Zn", "Se", "Se", "Se", "Se", "Se", "Se", "Se", "Se", "Zn", "Zn", "Zn", "Zn", "Se", "Se", "Se", "Se", "Zn", "Zn", "Zn", "Zn", "Se", "Se", "Se", "Se", "Zn", "Zn", "Zn", "Zn", "Se", "Se", "Se", "Se", "Zn", "Zn", "Zn", "Zn", "Se", "Se", "Se", "Se", "Zn", "Zn", "Zn", "Zn", "Se", "Se", "Se", "Se", "Zn", "Zn", "Zn", "Zn", "Se", "Se", "Se", "Se", "Zn", "Zn", "Zn", "Zn", "Se", "Se", "Se", "Se", "Zn", "Zn", "Zn", "Zn", "Zn", "Zn", "Zn", "Zn", "Se", "Se", "Se", "Se", "Zn", "Zn", "Se", "Se", "Se", "Se", "N", "N", "N", "N", "N", "Nb", "N", "N", "N", "Nb", "Nb", "N", "Nb", "Nb", "Nb", "Nb", "Nb", "Nb", "Nb", "Nb", "Nb", "Nb", "Nb", "Nb", "Nb", "Nb", "Nb", "N", "N", "N", "N", "N", "N", "N", "N", "N", "Nb", "Nb", "Nb", "Nb", "Nb", "Nb", "Nb", "Nb", "Nb", "N", "N", "N", "N", "N", "N", "N", "N", "N", "Nb", "Nb", "Nb", "Nb", "Nb", "Nb", "Nb", "Nb", "Nb", "N", "N", "N", "N", "N", "N", "N", "N", "N"], "cartesian_positions_angstrom": [[-7.119, 5.768, -16.806], [-1.722, 1.837, -16.808], [1.805, 7.0, -16.779], [4.593, 4.912, -16.763], [-4.255, 3.698, -16.745], [-0.669, 8.748, -16.742], [0.163, 4.499, -16.729], [2.776, 2.503, -16.735], [0.475, 2.327, -16.753], [-2.864, 8.365, -16.772], [4.042, 7.106, -16.781], [-2.656, 6.248, -16.744], [-0.514, 6.583, -16.701], [1.522, 9.296, -16.734], [6.773, 5.197, -16.685], [-2.042, 4.19, -16.754], [2.39, 4.793, -16.738], [-4.877, 5.895, -16.676], [-1.736, 1.801, -14.795], [2.08, 6.787, -14.765], [4.505, 5.142, -14.728], [2.385, 2.514, -14.706], [-7.2, 5.529, -14.643], [-2.116, 3.949, -14.657], [-4.445, 4.141, -14.629], [-0.56, 8.884, -14.595], [-0.156, 4.593, -14.591], [6.644, 5.342, -14.537], [0.365, 2.147, -14.566], [-0.107, 6.617, -14.591], [-5.11, 6.077, -14.551], [1.627, 9.051, -14.578], [2.272, 4.689, -14.53], [4.148, 7.249, -14.54], [-3.064, 8.33, -13.899], [0.121, 10.074, -12.101], [-3.965, 4.341, -11.958], [0.124, 4.206, -11.95], [-1.947, 3.194, -11.493], [2.039, 8.88, -11.452], [-5.989, 7.235, -10.208], [-2.023, 7.279, -10.211], [6.052, 7.038, -9.954], [1.948, 7.022, -9.998], [-0.236, 5.722, -10.038], [-7.833, 5.748, -9.953], [-3.997, 5.947, -9.892], [4.0, 5.943, -9.503], [1.947, 2.741, -8.105], [-1.953, 8.405, -8.095], [-1.987, 2.892, -7.951], [2.006, 8.532, -7.976], [-4.005, 4.275, -8.048], [0.002, 9.921, -8.028], [0.005, 4.281, -8.04], [4.004, 4.171, -7.964], [2.004, 7.084, -6.011], [-2.004, 7.084, -6.011], [-2.004, 1.417, -6.011], [2.004, 1.417, -6.011], [-4.007, 5.667, -6.011], [0.0, 0.0, -6.011], [0.0, 5.667, -6.011], [4.007, 5.667, -6.011], [-4.007, 4.25, -4.007], [0.0, 9.918, -4.007], [0.0, 4.25, -4.007], [4.007, 4.25, -4.007], [-2.004, 8.501, -4.007], [2.004, 2.834, -4.007], [2.004, 8.501, -4.007], [-2.004, 2.834, -4.007], [-2.004, 7.084, -2.004], [2.004, 1.417, -2.004], [2.004, 7.084, -2.004], [-2.004, 1.417, -2.004], [0.0, 0.0, -2.004], [4.007, 5.667, -2.004], [-4.007, 5.667, -2.004], [0.0, 5.667, -2.004], [0.0, 9.918, 0.0], [4.007, 4.25, 0.0], [-4.007, 4.25, 0.0], [0.0, 4.25, 0.0], [2.004, 2.834, 0.0], [-2.004, 2.834, 0.0], [-2.004, 8.501, 0.0], [2.004, 8.501, 0.0], [2.004, 1.417, 2.004], [-2.004, 1.417, 2.004], [-2.004, 7.084, 2.004], [2.004, 7.084, 2.004], [4.007, 5.667, 2.004], [0.0, 5.667, 2.004], [0.0, 0.0, 2.004], [-4.007, 5.667, 2.004], [4.007, 4.25, 4.007], [0.0, 4.25, 4.007], [0.0, 9.918, 4.007], [-4.007, 4.25, 4.007], [-2.004, 2.834, 4.007], [2.004, 8.501, 4.007], [2.004, 2.834, 4.007], [-2.004, 8.501, 4.007], [-2.004, 1.417, 6.011], [2.004, 7.084, 6.011], [2.004, 1.417, 6.011], [-2.004, 7.084, 6.011], [0.0, 5.667, 6.011], [-4.007, 5.667, 6.011], [4.007, 5.667, 6.011], [0.0, 0.0, 6.011], [-0.016, 9.911, 8.004], [-3.993, 4.247, 8.0], [-0.006, 4.242, 8.014], [4.023, 4.262, 8.021], [2.008, 8.525, 7.987], [2.02, 2.85, 8.003], [-2.006, 2.766, 8.097], [-2.012, 8.441, 8.087], [-0.137, 5.813, 9.885], [7.851, 5.742, 9.952], [-3.899, 5.754, 9.939], [4.148, 5.77, 9.984], [-6.038, 7.023, 9.971], [2.03, 7.068, 9.962], [-2.022, 7.209, 10.174], [6.023, 7.242, 10.202], [2.064, 3.255, 11.381], [2.069, 8.968, 11.429], [4.189, 4.125, 11.873], [-0.046, 9.884, 11.895], [-3.816, 4.248, 11.943], [0.194, 4.528, 12.05], [3.37, 6.267, 14.411], [-0.133, 1.191, 14.38], [-2.016, 9.956, 14.451], [-3.772, 7.37, 14.464], [0.686, 8.032, 14.49], [3.798, 4.189, 14.457], [-5.614, 4.914, 14.46], [-1.209, 5.642, 14.43], [1.718, 3.583, 14.466], [1.03, 5.749, 14.489], [0.129, 10.276, 14.48], [-2.686, 2.966, 14.424], [-3.409, 5.145, 14.475], [-0.54, 3.474, 14.496], [3.111, 8.446, 14.539], [-1.487, 7.777, 14.581], [5.721, 6.479, 14.588], [-5.909, 7.012, 14.604], [3.309, 6.075, 16.581], [0.542, 8.084, 16.613], [-0.268, 1.028, 16.546], [-1.832, 9.967, 16.603], [1.642, 3.816, 16.599], [-0.953, 5.565, 16.55], [-2.943, 3.031, 16.548], [-5.384, 4.982, 16.615], [-3.833, 7.285, 16.625], [2.827, 8.378, 16.619], [1.168, 5.97, 16.678], [-1.662, 7.728, 16.652], [-6.074, 7.185, 16.62], [5.532, 6.485, 16.674], [-3.145, 5.197, 16.645], [3.901, 3.893, 16.64], [-0.633, 3.308, 16.665], [0.4, 10.267, 16.668], [-5.815, 7.068, 18.803], [3.688, 4.037, 18.836], [5.706, 6.637, 18.875], [-3.434, 5.297, 18.816], [-1.408, 7.891, 18.824], [0.154, 10.126, 18.842], [-0.689, 3.259, 18.904], [1.306, 5.744, 18.865], [3.03, 8.486, 18.832], [-2.855, 3.134, 18.783], [-1.058, 5.566, 18.829], [0.848, 7.973, 18.868], [-0.072, 1.054, 18.805], [1.513, 3.524, 18.8], [3.456, 6.28, 18.841], [-5.666, 4.893, 18.81], [-3.64, 7.538, 18.869], [-2.097, 10.062, 18.833], [-3.803, 7.282, 21.04], [-1.78, 9.872, 20.984], [-0.287, 1.171, 20.98], [-1.058, 5.403, 20.954], [0.602, 8.164, 21.035], [-5.387, 5.015, 20.943], [1.718, 3.79, 20.986], [3.309, 6.033, 21.03], [-2.67, 2.936, 20.957], [-0.45, 3.321, 21.063], [1.065, 5.96, 21.031], [2.993, 8.352, 20.996], [-6.052, 7.2, 20.952], [3.973, 3.864, 21.026], [5.536, 6.354, 21.014], [-3.2, 5.111, 20.98], [-1.551, 7.618, 20.985], [0.406, 10.381, 20.987]]}, "structure_relaxed_in_r2scan": {"lattice_angstrom": [[8.015, 5.667, 0.0], [-8.015, 5.667, 0.0], [4.369, -2.505, 39.972]], "species": ["N", "N", "N", "N", "N", "N", "N", "N", "Nb", "Nb", "Nb", "N", "Nb", "Nb", "Nb", "Nb", "Nb", "Nb", "Nb", "Nb", "Nb", "Nb", "Nb", "N", "Nb", "Nb", "Nb", "N", "N", "N", "N", "N", "N", "N", "Se", "Se", "Se", "Se", "Zn", "Zn", "Se", "Se", "Se", "Se", "Zn", "Zn", "Zn", "Zn", "Zn", "Zn", "Zn", "Zn", "Se", "Se", "Se", "Se", "Se", "Se", "Se", "Se", "Zn", "Zn", "Zn", "Zn", "Se", "Se", "Se", "Se", "Zn", "Zn", "Zn", "Zn", "Se", "Se", "Se", "Se", "Zn", "Zn", "Zn", "Zn", "Se", "Se", "Se", "Se", "Zn", "Zn", "Zn", "Zn", "Se", "Se", "Se", "Se", "Zn", "Zn", "Zn", "Zn", "Se", "Se", "Se", "Se", "Zn", "Zn", "Zn", "Zn", "Se", "Se", "Se", "Se", "Zn", "Zn", "Zn", "Zn", "Se", "Se", "Se", "Se", "Zn", "Zn", "Zn", "Zn", "Zn", "Zn", "Zn", "Zn", "Se", "Se", "Se", "Se", "Zn", "Zn", "Se", "Se", "Se", "Se", "N", "N", "N", "N", "N", "Nb", "N", "N", "N", "Nb", "Nb", "N", "Nb", "Nb", "Nb", "Nb", "Nb", "Nb", "Nb", "Nb", "Nb", "Nb", "Nb", "Nb", "Nb", "Nb", "Nb", "N", "N", "N", "N", "N", "N", "N", "N", "N", "Nb", "Nb", "Nb", "Nb", "Nb", "Nb", "Nb", "Nb", "Nb", "N", "N", "N", "N", "N", "N", "N", "N", "N", "Nb", "Nb", "Nb", "Nb", "Nb", "Nb", "Nb", "Nb", "Nb", "N", "N", "N", "N", "N", "N", "N", "N", "N"], "cartesian_positions_angstrom": [[-7.2, 5.604, -16.807], [-1.757, 1.777, -16.8], [1.763, 6.94, -16.795], [4.369, 4.928, -16.893], [-4.327, 3.66, -16.786], [-0.766, 8.621, -16.72], [0.107, 4.218, -16.702], [2.721, 2.457, -16.773], [0.556, 1.967, -16.682], [-3.015, 8.434, -16.799], [4.014, 7.139, -16.716], [-2.711, 6.246, -16.813], [-0.507, 6.4, -16.738], [1.444, 9.244, -16.664], [6.546, 5.031, -16.786], [-2.059, 4.156, -16.852], [2.21, 4.694, -16.782], [-4.865, 5.857, -16.678], [-1.847, 1.714, -14.791], [2.085, 6.756, -14.766], [4.468, 5.13, -14.787], [2.337, 2.346, -14.699], [-7.241, 5.396, -14.574], [-2.143, 3.909, -14.695], [-4.48, 4.078, -14.632], [-0.496, 8.728, -14.608], [-0.25, 4.566, -14.588], [6.655, 5.239, -14.63], [0.28, 2.09, -14.547], [-0.135, 6.56, -14.581], [-5.129, 6.016, -14.526], [1.628, 8.968, -14.475], [2.238, 4.591, -14.619], [4.11, 7.26, -14.469], [-3.087, 8.326, -13.979], [0.079, 10.081, -12.087], [-3.967, 4.344, -11.964], [0.12, 4.203, -11.967], [-1.946, 3.248, -11.438], [2.019, 8.937, -11.423], [-5.995, 7.235, -10.181], [-2.023, 7.266, -10.196], [6.052, 7.034, -9.973], [1.939, 7.041, -9.994], [-0.222, 5.717, -10.063], [-7.836, 5.734, -9.964], [-4.003, 5.942, -9.908], [3.991, 5.963, -9.488], [1.942, 2.753, -8.091], [-1.958, 8.403, -8.092], [-1.986, 2.889, -7.951], [1.998, 8.546, -7.96], [-4.004, 4.277, -8.05], [-0.006, 9.924, -8.022], [0.001, 4.285, -8.042], [4.002, 4.174, -7.964], [2.004, 7.084, -6.011], [-2.004, 7.084, -6.011], [-2.004, 1.417, -6.011], [2.004, 1.417, -6.011], [-4.007, 5.667, -6.011], [0.0, 0.0, -6.011], [0.0, 5.667, -6.011], [4.007, 5.667, -6.011], [-4.007, 4.25, -4.007], [0.0, 9.918, -4.007], [0.0, 4.25, -4.007], [4.007, 4.25, -4.007], [-2.004, 8.501, -4.007], [2.004, 2.834, -4.007], [2.004, 8.501, -4.007], [-2.004, 2.834, -4.007], [-2.004, 7.084, -2.004], [2.004, 1.417, -2.004], [2.004, 7.084, -2.004], [-2.004, 1.417, -2.004], [0.0, 0.0, -2.004], [4.007, 5.667, -2.004], [-4.007, 5.667, -2.004], [0.0, 5.667, -2.004], [0.0, 9.918, 0.0], [4.007, 4.25, 0.0], [-4.007, 4.25, 0.0], [0.0, 4.25, 0.0], [2.004, 2.834, 0.0], [-2.004, 2.834, 0.0], [-2.004, 8.501, 0.0], [2.004, 8.501, 0.0], [2.004, 1.417, 2.004], [-2.004, 1.417, 2.004], [-2.004, 7.084, 2.004], [2.004, 7.084, 2.004], [4.007, 5.667, 2.004], [0.0, 5.667, 2.004], [0.0, 0.0, 2.004], [-4.007, 5.667, 2.004], [4.007, 4.25, 4.007], [0.0, 4.25, 4.007], [0.0, 9.918, 4.007], [-4.007, 4.25, 4.007], [-2.004, 2.834, 4.007], [2.004, 8.501, 4.007], [2.004, 2.834, 4.007], [-2.004, 8.501, 4.007], [-2.004, 1.417, 6.011], [2.004, 7.084, 6.011], [2.004, 1.417, 6.011], [-2.004, 7.084, 6.011], [0.0, 5.667, 6.011], [-4.007, 5.667, 6.011], [4.007, 5.667, 6.011], [0.0, 0.0, 6.011], [-0.024, 9.903, 7.994], [-3.99, 4.247, 8.0], [-0.011, 4.242, 8.016], [4.019, 4.27, 8.021], [2.009, 8.538, 7.972], [2.018, 2.862, 7.985], [-2.007, 2.758, 8.104], [-2.028, 8.442, 8.08], [-0.133, 5.842, 9.86], [7.86, 5.728, 9.938], [-3.912, 5.749, 9.941], [4.14, 5.763, 10.004], [-6.047, 7.027, 9.962], [2.035, 7.076, 9.945], [-2.039, 7.207, 10.159], [6.031, 7.216, 10.205], [2.009, 3.29, 11.329], [2.07, 8.954, 11.434], [4.142, 4.112, 11.873], [-0.047, 9.851, 11.887], [-3.794, 4.178, 11.92], [0.21, 4.621, 12.063], [3.438, 6.336, 14.39], [0.047, 1.207, 14.408], [-2.022, 10.089, 14.41], [-3.709, 7.477, 14.441], [0.664, 8.107, 14.569], [3.72, 4.3, 14.433], [-5.456, 4.925, 14.491], [-1.185, 5.762, 14.395], [1.73, 3.752, 14.538], [0.967, 5.894, 14.469], [0.204, 10.223, 14.46], [-2.54, 2.944, 14.318], [-3.204, 5.07, 14.401], [-0.478, 3.605, 14.462], [3.257, 8.516, 14.486], [-1.585, 8.023, 14.558], [5.961, 6.518, 14.544], [-5.754, 6.996, 14.611], [3.434, 6.201, 16.537], [0.717, 8.186, 16.746], [-0.255, 1.213, 16.542], [-1.756, 10.094, 16.578], [1.784, 3.868, 16.7], [-0.841, 5.525, 16.517], [-2.906, 3.174, 16.453], [-5.391, 5.15, 16.613], [-3.743, 7.364, 16.592], [2.935, 8.49, 16.644], [1.284, 6.025, 16.694], [-1.487, 7.784, 16.612], [-6.008, 7.306, 16.653], [5.559, 6.606, 16.675], [-3.143, 5.31, 16.658], [4.001, 3.993, 16.581], [-0.541, 3.363, 16.661], [0.465, 10.388, 16.618], [-5.756, 7.122, 18.808], [3.772, 4.089, 18.726], [5.793, 6.672, 18.954], [-3.354, 5.4, 18.911], [-1.31, 7.945, 18.824], [0.29, 10.174, 18.748], [-0.677, 3.305, 18.885], [1.377, 5.782, 18.903], [3.151, 8.379, 18.92], [-2.821, 3.191, 18.706], [-0.974, 5.617, 18.808], [0.948, 7.997, 18.883], [-0.0, 1.123, 18.761], [1.573, 3.56, 18.832], [3.554, 6.257, 18.83], [-5.514, 4.881, 18.792], [-3.579, 7.607, 18.833], [-1.971, 10.093, 18.837], [-3.734, 7.429, 21.04], [-1.752, 9.956, 21.025], [-0.214, 1.184, 20.905], [-1.011, 5.4, 20.899], [0.575, 8.299, 20.925], [-5.281, 5.106, 20.911], [1.78, 3.884, 20.953], [3.357, 6.158, 21.057], [-2.677, 3.062, 20.928], [-0.406, 3.321, 21.07], [1.102, 6.037, 21.041], [3.04, 8.457, 21.021], [-5.99, 7.27, 20.925], [4.005, 3.988, 20.979], [5.615, 6.484, 21.122], [-3.126, 5.252, 21.085], [-1.495, 7.681, 20.967], [0.435, 10.446, 20.994]]}}, {"contact_face": "(111)", "contact_strains_percent": [2.2, -4.1], "area_angstrom2": 90.8, "formula": "N55Nb54Se52Zn49", "electron_barrier_eV": 0.89, "hole_barrier_eV": 1.4, "interface_energy_J_per_m2": 1.17, "rough_electron_barriers_at_the_semiconductors_upper_and_lower_faces_from_the_field_in_its_middle_eV": [0.78, 1.0], "k_mesh": [4, 2, 1], "largest_force_eV_per_angstrom": 0.112, "relaxation_settled": true, "thickest_mixed_layer_angstrom": 0.0, "contact_atoms": 109, "contact_atoms_over_3.6_angstrom_from_the_semiconductors": 85, "structure_from_the_learned_potential": {"lattice_angstrom": [[8.015, 0.0, 0.0], [0.0, 11.334, 0.0], [-2.231, -0.56, 40.88]], "species": ["Nb", "Nb", "Nb", "Nb", "Nb", "Nb", "Nb", "Nb", "Nb", "Nb", "Nb", "N", "N", "N", "N", "N", "N", "N", "N", "N", "N", "N", "Nb", "Nb", "Nb", "Nb", "Nb", "Se", "Se", "Zn", "Se", "Se", "Zn", "Se", "Zn", "Se", "Se", "Se", "Zn", "Zn", "Zn", "Zn", "Zn", "Zn", "Zn", "Se", "Se", "Se", "Se", "Se", "Se", "Se", "Se", "Zn", "Zn", "Zn", "Zn", "Se", "Se", "Se", "Se", "Zn", "Zn", "Zn", "Zn", "Se", "Se", "Se", "Se", "Zn", "Zn", "Zn", "Zn", "Se", "Se", "Se", "Se", "Zn", "Zn", "Zn", "Zn", "Se", "Se", "Se", "Se", "Zn", "Zn", "Zn", "Zn", "Se", "Se", "Se", "Se", "Zn", "Zn", "Zn", "Zn", "Se", "Se", "Se", "Se", "Zn", "Zn", "Zn", "Zn", "Se", "Se", "Se", "Se", "Zn", "Zn", "Zn", "Zn", "Zn", "Se", "Zn", "Zn", "Se", "Zn", "Se", "Se", "Zn", "Se", "Se", "Zn", "Se", "Se", "Zn", "Nb", "Nb", "Nb", "Nb", "Nb", "N", "N", "N", "N", "N", "N", "N", "N", "N", "N", "N", "Nb", "Nb", "Nb", "Nb", "Nb", "Nb", "Nb", "Nb", "Nb", "Nb", "Nb", "N", "N", "N", "N", "N", "N", "N", "N", "N", "N", "N", "Nb", "Nb", "Nb", "Nb", "Nb", "Nb", "Nb", "Nb", "Nb", "Nb", "Nb", "N", "N", "N", "N", "N", "N", "N", "N", "N", "N", "N", "Nb", "Nb", "Nb", "Nb", "Nb", "Nb", "Nb", "Nb", "Nb", "Nb", "Nb", "N", "N", "N", "N", "N", "N", "N", "N", "N", "N", "N"], "cartesian_positions_angstrom": [[0.461, 11.206, -16.589], [5.435, 10.036, -16.657], [6.839, 5.002, -16.615], [4.9, 7.132, -16.555], [3.941, 3.932, -16.616], [1.176, 2.704, -16.566], [1.844, 5.994, -16.672], [2.514, 9.073, -16.505], [3.359, 0.925, -16.54], [7.601, 7.918, -16.474], [6.331, 1.897, -16.43], [4.516, 2.23, -15.648], [3.781, 10.495, -15.452], [7.422, 3.246, -15.399], [5.218, 5.258, -15.412], [6.645, 11.501, -15.397], [0.099, 6.245, -15.356], [0.816, 9.421, -15.276], [1.635, 1.143, -15.262], [2.278, 4.263, -15.302], [3.007, 7.304, -15.359], [6.022, 8.442, -15.143], [0.489, 4.566, -14.4], [7.169, 10.001, -14.3], [4.205, 8.644, -14.293], [2.095, 10.858, -14.254], [3.678, 5.617, -14.292], [4.191, 10.528, -12.484], [0.332, 10.959, -12.262], [4.877, 6.966, -12.243], [3.931, 4.451, -12.111], [7.715, 4.349, -12.04], [0.055, 2.039, -11.536], [2.018, 7.219, -10.218], [4.036, 11.359, -10.11], [5.974, 7.05, -10.047], [2.021, 1.527, -9.986], [6.098, 1.439, -10.006], [0.101, 5.79, -9.993], [3.859, 5.681, -9.899], [0.078, 11.474, -9.505], [2.049, 8.382, -8.109], [5.918, 8.496, -8.047], [6.045, 2.846, -8.017], [2.007, 2.88, -7.968], [3.967, 9.957, -8.087], [0.012, 4.289, -8.035], [4.023, 4.234, -7.981], [0.005, 9.766, -7.91], [6.011, 7.084, -6.011], [6.011, 1.417, -6.011], [2.004, 7.084, -6.011], [2.004, 1.417, -6.011], [0.0, 0.0, -6.011], [0.0, 5.667, -6.011], [4.007, 0.0, -6.011], [4.007, 5.667, -6.011], [0.0, 9.918, -4.007], [0.0, 4.25, -4.007], [4.007, 9.918, -4.007], [4.007, 4.25, -4.007], [2.004, 2.834, -4.007], [2.004, 8.501, -4.007], [6.011, 2.834, -4.007], [6.011, 8.501, -4.007], [2.004, 1.417, -2.004], [2.004, 7.084, -2.004], [6.011, 1.417, -2.004], [6.011, 7.084, -2.004], [4.007, 5.667, -2.004], [4.007, 0.0, -2.004], [0.0, 5.667, -2.004], [0.0, 0.0, -2.004], [4.007, 4.25, 0.0], [4.007, 9.918, 0.0], [0.0, 4.25, 0.0], [0.0, 9.918, 0.0], [6.011, 8.501, 0.0], [6.011, 2.834, 0.0], [2.004, 8.501, 0.0], [2.004, 2.834, 0.0], [6.011, 7.084, 2.004], [6.011, 1.417, 2.004], [2.004, 7.084, 2.004], [2.004, 1.417, 2.004], [0.0, 0.0, 2.004], [0.0, 5.667, 2.004], [4.007, 0.0, 2.004], [4.007, 5.667, 2.004], [0.0, 9.918, 4.007], [0.0, 4.25, 4.007], [4.007, 9.918, 4.007], [4.007, 4.25, 4.007], [2.004, 2.834, 4.007], [2.004, 8.501, 4.007], [6.011, 2.834, 4.007], [6.011, 8.501, 4.007], [2.004, 1.417, 6.011], [2.004, 7.084, 6.011], [6.011, 1.417, 6.011], [6.011, 7.084, 6.011], [4.007, 5.667, 6.011], [4.007, 0.0, 6.011], [0.0, 5.667, 6.011], [0.0, 0.0, 6.011], [4.028, 4.185, 8.002], [7.98, 4.18, 8.018], [0.025, 9.97, 8.05], [4.002, 9.982, 8.058], [6.02, 8.601, 7.926], [2.019, 8.567, 7.919], [2.003, 2.81, 8.048], [6.002, 2.679, 8.125], [7.908, 5.726, 9.855], [2.028, 6.969, 9.766], [4.104, 5.659, 9.928], [4.086, 0.181, 9.967], [5.976, 7.191, 9.895], [7.931, 11.369, 10.088], [1.991, 1.457, 10.154], [6.039, 1.497, 10.262], [1.812, 8.624, 11.388], [4.469, 4.388, 12.025], [7.89, 9.788, 12.111], [2.109, 2.871, 12.216], [3.657, 9.885, 12.271], [8.096, 5.443, 12.322], [6.089, 7.964, 12.251], [6.222, 5.847, 14.117], [4.034, 8.077, 14.152], [0.316, 3.65, 14.212], [3.142, 4.499, 14.188], [1.641, 10.043, 14.24], [2.118, 8.212, 15.011], [4.281, 6.102, 15.009], [6.489, 3.974, 15.109], [0.644, 1.937, 15.236], [7.272, 7.072, 15.316], [1.489, 5.06, 15.262], [2.828, 11.25, 15.304], [3.643, 2.991, 15.283], [5.12, 9.23, 15.286], [8.006, 10.264, 15.364], [5.766, 0.921, 15.51], [6.256, 10.547, 16.318], [3.941, 1.268, 16.339], [0.494, 8.429, 16.435], [2.652, 6.614, 16.392], [6.919, 2.342, 16.427], [4.917, 4.446, 16.463], [7.758, 5.301, 16.448], [1.117, 0.461, 16.524], [5.461, 7.402, 16.454], [3.305, 9.471, 16.51], [1.832, 3.268, 16.519], [1.624, 9.974, 17.801], [6.706, 8.749, 17.658], [3.827, 7.795, 17.903], [2.447, 1.674, 17.898], [7.405, 0.602, 17.827], [4.554, 10.906, 17.841], [3.089, 4.742, 17.68], [0.186, 3.658, 17.921], [5.195, 2.656, 17.724], [0.898, 6.648, 17.776], [6.078, 5.803, 17.842], [0.658, 1.87, 19.133], [5.81, 1.098, 19.166], [2.823, 11.281, 19.204], [1.495, 5.059, 19.182], [6.352, 3.988, 19.054], [3.649, 3.141, 19.172], [1.96, 8.157, 18.972], [7.251, 7.248, 19.151], [4.24, 5.963, 19.074], [7.844, 10.049, 19.026], [5.147, 9.169, 19.158], [0.979, 0.082, 20.34], [6.213, 10.657, 20.367], [3.275, 9.436, 20.22], [1.816, 3.26, 20.41], [7.075, 2.502, 20.446], [4.028, 1.303, 20.377], [2.619, 6.595, 20.397], [7.652, 5.374, 20.241], [4.832, 4.483, 20.537], [0.447, 8.548, 20.509], [5.446, 7.335, 20.383], [0.191, 3.88, 21.782], [5.235, 2.641, 21.578], [2.255, 1.475, 21.582], [0.811, 6.694, 21.62], [6.132, 5.762, 21.758], [2.966, 4.739, 21.563], [1.718, 9.924, 21.705], [6.601, 8.861, 21.575], [3.832, 7.971, 21.713], [7.377, 0.692, 21.626], [4.397, 10.814, 21.603], [0.61, 1.987, 22.902], [5.632, 0.94, 22.926], [2.844, 11.282, 23.043], [1.462, 5.221, 23.037], [6.383, 3.947, 23.001], [3.464, 2.971, 22.894], [1.974, 8.111, 22.928], [7.137, 7.242, 22.993], [4.274, 6.146, 22.868], [7.888, 10.223, 22.891], [5.037, 9.24, 23.05]]}, "structure_relaxed_in_r2scan": {"lattice_angstrom": [[8.015, 0.0, 0.0], [0.0, 11.334, 0.0], [-2.174, -0.529, 40.886]], "species": ["Nb", "Nb", "Nb", "Nb", "Nb", "Nb", "Nb", "Nb", "Nb", "Nb", "Nb", "N", "N", "N", "N", "N", "N", "N", "N", "N", "N", "N", "Nb", "Nb", "Nb", "Nb", "Nb", "Se", "Se", "Zn", "Se", "Se", "Zn", "Se", "Zn", "Se", "Se", "Se", "Zn", "Zn", "Zn", "Zn", "Zn", "Zn", "Zn", "Se", "Se", "Se", "Se", "Se", "Se", "Se", "Se", "Zn", "Zn", "Zn", "Zn", "Se", "Se", "Se", "Se", "Zn", "Zn", "Zn", "Zn", "Se", "Se", "Se", "Se", "Zn", "Zn", "Zn", "Zn", "Se", "Se", "Se", "Se", "Zn", "Zn", "Zn", "Zn", "Se", "Se", "Se", "Se", "Zn", "Zn", "Zn", "Zn", "Se", "Se", "Se", "Se", "Zn", "Zn", "Zn", "Zn", "Se", "Se", "Se", "Se", "Zn", "Zn", "Zn", "Zn", "Se", "Se", "Se", "Se", "Zn", "Zn", "Zn", "Zn", "Zn", "Se", "Zn", "Zn", "Se", "Zn", "Se", "Se", "Zn", "Se", "Se", "Zn", "Se", "Se", "Zn", "Nb", "Nb", "Nb", "Nb", "Nb", "N", "N", "N", "N", "N", "N", "N", "N", "N", "N", "N", "Nb", "Nb", "Nb", "Nb", "Nb", "Nb", "Nb", "Nb", "Nb", "Nb", "Nb", "N", "N", "N", "N", "N", "N", "N", "N", "N", "N", "N", "Nb", "Nb", "Nb", "Nb", "Nb", "Nb", "Nb", "Nb", "Nb", "Nb", "Nb", "N", "N", "N", "N", "N", "N", "N", "N", "N", "N", "N", "Nb", "Nb", "Nb", "Nb", "Nb", "Nb", "Nb", "Nb", "Nb", "Nb", "Nb", "N", "N", "N", "N", "N", "N", "N", "N", "N", "N", "N"], "cartesian_positions_angstrom": [[0.417, 11.234, -16.647], [5.42, 10.13, -16.735], [6.787, 5.021, -16.688], [4.852, 7.195, -16.562], [3.985, 4.012, -16.68], [1.135, 2.665, -16.609], [1.861, 5.997, -16.709], [2.533, 9.028, -16.45], [3.461, 0.997, -16.475], [7.633, 7.835, -16.472], [6.405, 1.889, -16.55], [4.502, 2.311, -15.663], [3.779, 10.504, -15.484], [7.383, 3.274, -15.457], [5.254, 5.332, -15.442], [6.618, 11.555, -15.452], [0.1, 6.244, -15.358], [0.797, 9.439, -15.358], [1.628, 1.15, -15.345], [2.278, 4.303, -15.319], [2.966, 7.259, -15.311], [5.993, 8.502, -15.248], [0.479, 4.544, -14.477], [7.154, 10.035, -14.4], [4.197, 8.653, -14.3], [2.041, 10.874, -14.298], [3.716, 5.586, -14.307], [3.976, 10.464, -12.462], [0.252, 11.008, -12.326], [4.903, 7.038, -12.226], [4.088, 4.524, -12.108], [7.905, 4.346, -12.037], [0.01, 2.046, -11.527], [2.024, 7.21, -10.183], [4.002, 11.34, -10.14], [6.007, 7.078, -10.042], [2.009, 1.509, -9.99], [6.074, 1.424, -10.015], [0.106, 5.78, -9.976], [3.894, 5.704, -9.899], [0.066, 11.424, -9.57], [2.06, 8.392, -8.1], [5.922, 8.505, -8.044], [6.036, 2.838, -8.028], [2.003, 2.869, -7.98], [3.977, 9.962, -8.084], [0.007, 4.279, -8.025], [4.02, 4.233, -7.985], [0.01, 9.775, -7.91], [6.011, 7.084, -6.011], [6.011, 1.417, -6.011], [2.004, 7.084, -6.011], [2.004, 1.417, -6.011], [0.0, 0.0, -6.011], [0.0, 5.667, -6.011], [4.007, 0.0, -6.011], [4.007, 5.667, -6.011], [0.0, 9.918, -4.007], [0.0, 4.25, -4.007], [4.007, 9.918, -4.007], [4.007, 4.25, -4.007], [2.004, 2.834, -4.007], [2.004, 8.501, -4.007], [6.011, 2.834, -4.007], [6.011, 8.501, -4.007], [2.004, 1.417, -2.004], [2.004, 7.084, -2.004], [6.011, 1.417, -2.004], [6.011, 7.084, -2.004], [4.007, 5.667, -2.004], [4.007, 0.0, -2.004], [0.0, 5.667, -2.004], [0.0, 0.0, -2.004], [4.007, 4.25, 0.0], [4.007, 9.918, 0.0], [0.0, 4.25, 0.0], [0.0, 9.918, 0.0], [6.011, 8.501, 0.0], [6.011, 2.834, 0.0], [2.004, 8.501, 0.0], [2.004, 2.834, 0.0], [6.011, 7.084, 2.004], [6.011, 1.417, 2.004], [2.004, 7.084, 2.004], [2.004, 1.417, 2.004], [0.0, 0.0, 2.004], [0.0, 5.667, 2.004], [4.007, 0.0, 2.004], [4.007, 5.667, 2.004], [0.0, 9.918, 4.007], [0.0, 4.25, 4.007], [4.007, 9.918, 4.007], [4.007, 4.25, 4.007], [2.004, 2.834, 4.007], [2.004, 8.501, 4.007], [6.011, 2.834, 4.007], [6.011, 8.501, 4.007], [2.004, 1.417, 6.011], [2.004, 7.084, 6.011], [6.011, 1.417, 6.011], [6.011, 7.084, 6.011], [4.007, 5.667, 6.011], [4.007, 0.0, 6.011], [0.0, 5.667, 6.011], [0.0, 0.0, 6.011], [4.025, 4.19, 8.004], [7.971, 4.185, 8.022], [0.026, 9.962, 8.038], [4.002, 9.992, 8.059], [6.012, 8.602, 7.931], [2.03, 8.566, 7.921], [1.998, 2.819, 8.05], [5.993, 2.678, 8.136], [7.896, 5.73, 9.879], [2.029, 6.962, 9.769], [4.111, 5.634, 9.973], [4.068, 0.145, 10.033], [5.967, 7.19, 9.89], [7.921, 11.352, 10.086], [1.974, 1.447, 10.138], [6.032, 1.476, 10.25], [1.767, 8.692, 11.301], [4.464, 4.291, 11.99], [7.862, 9.812, 12.111], [2.05, 2.854, 12.149], [3.592, 9.936, 12.228], [8.098, 5.456, 12.328], [6.106, 7.953, 12.252], [6.169, 5.771, 14.097], [4.016, 8.066, 14.128], [0.298, 3.618, 14.204], [3.16, 4.44, 14.173], [1.643, 10.058, 14.237], [2.073, 8.228, 14.991], [4.23, 6.106, 14.835], [6.47, 3.946, 15.129], [0.638, 1.931, 15.276], [7.268, 7.088, 15.173], [1.537, 5.037, 15.222], [2.824, 11.245, 15.288], [3.64, 2.918, 15.274], [5.109, 9.255, 15.199], [8.007, 10.266, 15.383], [5.771, 0.914, 15.493], [6.15, 10.419, 16.344], [3.864, 1.263, 16.358], [0.321, 8.339, 16.235], [2.69, 6.635, 16.285], [6.808, 2.24, 16.315], [4.839, 4.419, 16.438], [7.816, 5.309, 16.361], [1.118, 0.439, 16.525], [5.471, 7.396, 16.363], [3.3, 9.481, 16.5], [1.867, 3.254, 16.514], [1.637, 9.927, 17.801], [6.712, 8.737, 17.592], [3.825, 7.803, 17.814], [2.431, 1.655, 17.94], [7.441, 0.639, 17.846], [4.567, 10.949, 17.814], [3.105, 4.789, 17.594], [0.173, 3.671, 17.858], [5.265, 2.691, 17.75], [0.962, 6.746, 17.658], [6.094, 5.782, 17.751], [0.665, 1.913, 19.193], [5.859, 1.122, 19.2], [2.878, 11.25, 19.2], [1.564, 5.058, 19.06], [6.39, 4.059, 19.058], [3.632, 3.155, 19.156], [1.988, 8.104, 19.038], [7.336, 7.31, 19.038], [4.214, 6.035, 19.008], [7.868, 10.009, 19.024], [5.203, 9.233, 19.057], [1.069, 0.061, 20.265], [6.241, 10.662, 20.354], [3.324, 9.43, 20.208], [1.822, 3.373, 20.407], [7.072, 2.555, 20.42], [4.052, 1.325, 20.383], [2.606, 6.546, 20.441], [7.728, 5.462, 20.165], [4.852, 4.581, 20.462], [0.419, 8.559, 20.532], [5.492, 7.434, 20.278], [0.154, 3.975, 21.735], [5.265, 2.737, 21.518], [2.227, 1.565, 21.489], [0.743, 6.737, 21.648], [6.174, 5.853, 21.676], [3.06, 4.73, 21.54], [1.728, 9.94, 21.701], [6.55, 8.907, 21.638], [3.893, 7.994, 21.679], [7.491, 0.71, 21.514], [4.452, 10.801, 21.592], [0.641, 2.04, 22.912], [5.734, 1.012, 22.794], [2.843, 11.409, 22.949], [1.525, 5.281, 22.957], [6.416, 4.021, 23.004], [3.505, 3.01, 22.851], [2.006, 8.188, 22.922], [7.17, 7.296, 23.03], [4.308, 6.221, 22.876], [7.925, 10.267, 22.889], [5.034, 9.231, 23.091]]}}], "notes_on_the_results": {"notes": ["in cells 2 and 3 the two interfaces together are rich in the semiconductor's anions, as the search could choose among a face's endings and add atoms; a real contact with fewer to draw on could have another barrier", "the relaxation of cell 3 stopped before it had settled, so those values aren't a fully relaxed interface's", "at this strain the contact's ideal crystal is unstable, and distorts in the cell as it does in the bulk; the interface energy is rough, since a thin film needn't distort just as that bulk does, and each 0.03 eV an atom between them is worth about 0.3 J/m², or 24% of the interface energy", "the search could add or remove atoms at the chemical potentials given, as if from a reservoir, and the interface energy includes what that gained; had the two crystals been their only source, with pure elements left over, the same cells would give 1.54 J/m², or less if those elements reacted in turn", "the calculated gap is 0.2 to 0.4 eV narrower than the measured one"]}, "run_times": ["structure search with the learned potential PET-MAD, 7 runs (99 to 277 atoms): 506 to 1,072 s each on 16 vCPUs (AMD EPYC).", "r²SCAN relaxation in our DFT code (277 atoms): 2,219 s on 60 vCPUs (Intel Xeon).", "r²SCAN single point in our DFT code (277 atoms): 1,653 s on 60 vCPUs (AMD EPYC).", "r²SCAN relaxation in our DFT code, 3 runs (154 to 210 atoms): 989 to 2,088 s each on 16 vCPUs (AMD EPYC, Intel Xeon).", "r²SCAN single point in our DFT code (154 atoms): 303 s on 16 vCPUs (Intel Xeon).", "r²SCAN single point in our DFT code, 2 runs (206 to 210 atoms): 133 to 216 s each on 60 vCPUs (AMD EPYC).", "relaxation of the strained bulk contact with the learned potential PET-MAD, 4 runs (2 atoms): 10 to 16 s each on 4 vCPUs (Intel Xeon).", "relaxations of a shaken bulk supercell with the learned potential PET-MAD, 4 runs (64 to 96 atoms): 66 to 100 s each on 16 vCPUs (AMD EPYC).", "r²SCAN relaxation of a bulk supercell of the contact in our DFT code, 4 runs (64 to 96 atoms): 78 to 322 s each on 16 vCPUs (AMD EPYC, Intel Xeon).", "r²SCAN single point of a bulk supercell of the contact in our DFT code, 8 runs (64 to 96 atoms): 31 to 276 s each on 16 vCPUs (AMD EPYC, Intel Xeon).", "r²SCAN single points of the bulk references in our DFT code (2 atoms): 8 s on 16 vCPUs (Intel Xeon)."]}